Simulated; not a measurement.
{"material": "amorphous SiO₂/largely crystalline HfO₂ with an oxide layer of 50% Li and 50% Mg", "family": "dipole layers between amorphous silica and largely crystalline hafnia", "design": {"dopant": "Li", "codopant": "Mg", "share": 50}, "added_cations_1e14_per_cm2": {"Li": 3.63, "Mg": 3.63}, "method": "Learned potentials made this structure. NEP89 quenched the two films, and PET-MAD relaxed them, and then, with every mass set to 25 u, melted the middle of the stack at 5000 K, held it at 3200 K for 4.5 ps, cooled it to 1400 K in 9 ps and then to 100 K, and relaxed it. r²SCAN at 500 eV (PAW, Γ point, dipole correction) then relaxed it for up to 12 steps, towards 0.12 eV/Å. Atoms tagged 0 stayed where the potentials put them, and those tagged 2 moved as one body. The undoped stacks' and crystalline oxides' values were calculated beforehand in the DFT code, with the same PAW files. A threshold shift is the vacuum step of a blank, which is the same stack with a layer of HfO₂, less this stack's.", "check_against_measurements": "This method missed its check: for six elements, differences between mean shifts were 0.32 V off, where 0.25 was allowed and predicting no change gives 0.44. That supports a large change's direction, and not its size. The other quantities are unchecked. No measured shift was compared for Li.", "limits": "There is no silicon channel, gate metal or fixed charge, and the layer was put at the interface by hand. The potentials have no explicit long-range electrostatics. PET-MAD's energies favour large dipoles more than r²SCAN's do, so it probably exaggerates differences between layers. The slab's free faces can set its gap. The melt's height is fixed by an assumed volume for each oxide, which the added thickness mostly repeats.", "note": "This is one small glass. Its step scatters from glass to glass by 0.6 to 1.2 V, depending on the layer, so only the mean of many is a prediction. A state's shares are as the DFT code divides it among the atoms, and another division would give other shares.", "zero_of_the_shifts": "The blank only adds HfO₂ to HfO₂, which should shift nothing, yet its vacuum step lies 0.26 ± 0.05 V from that of the stack with no layer, for an unknown cause. So the zero of these shifts is unsure by about that much, and those from the blank were mostly more negative than the measured ones.", "threshold_shift_of_all_cells_V": {"mean": -0.678, "standard_error": 0.085, "cells": 128, "mean_from_the_stack_with_no_layer": -0.414}, "r2SCAN": {"vacuum_step_hafnia_less_silica_eV": 1.136, "slab_gap_eV": 3.373, "highest_filled_state_shares": {"O": 0.95, "Si": 0.0, "Hf": 0.04, "Li": 0.0, "Mg": 0.0}, "lowest_empty_state_shares": {"O": 0.74, "Si": 0.23, "Hf": 0.0, "Li": 0.02, "Mg": 0.01}, "threshold_shift_V": -3.135, "largest_force_left_eV_per_angstrom": 0.35, "dopants": {"Li": {"effective_coordination_number": 2.74, "oxygen_bond_angstrom": 1.963, "share_of_its_oxygens_on_Si": 0.54, "share_of_its_oxygens_on_Hf": 0.46}, "Mg": {"effective_coordination_number": 4.06, "oxygen_bond_angstrom": 1.995, "share_of_its_oxygens_on_Si": 0.38, "share_of_its_oxygens_on_Hf": 0.62}}, "Si_O_Si_bridges": 45, "oxygens_on_one_Si": 6, "O_O_bonds": 0}, "HSE06_on_that_structure": {"vacuum_step_hafnia_less_silica_eV": 1.085, "slab_gap_eV": 4.334}, "structure_from_the_learned_potentials": {"cell_angstrom": [10.5, 10.5, 28.0], "elements": "O O O O Si O O Si O O O Si O O Si O O Si O O O O O O O O O O Si O Si O Si O O Si O Si O O O O Si O Si O O Si O O Si Si Si O O Si O O O O O Si Si O Si Si O Si Si Si O O O O O O O O O O O Hf Hf O Hf Hf O O O O O O O O O O O O O Hf O Hf O Hf O O O Hf O O O O Hf O O O O O Hf O Hf O Hf Hf Hf Hf Hf Hf Hf Hf O O O Hf Hf O O Hf O O O Hf O Hf Li O Mg Li O O Mg O Li Li O Mg O Mg", "tags": "10111101010011110011001101001001100010001001010101010111000000010100100111211111222121211122212122222212121112221111221211211111212212222222111211111111111111", "positions_angstrom": [[1.507, 2.033, 10.014], [8.316, 8.392, 5.599], [5.27, 4.466, 12.209], [2.05, 0.628, 12.18], [2.64, 1.716, 11.154], [10.221, 4.632, 12.16], [6.318, 6.711, 5.421], [4.555, 3.185, 12.889], [1.421, 1.264, 5.674], [6.262, 1.838, 9.956], [6.534, 1.057, 6.1], [5.37, 5.598, 6.112], [7.785, 0.679, 11.677], [4.522, 5.158, 9.697], [7.237, 9.627, 11.317], [10.14, 2.148, 12.394], [9.181, 1.003, 5.741], [1.27, 0.757, 8.972], [7.358, 8.94, 12.716], [7.809, 3.266, 11.766], [0.269, 9.429, 5.875], [5.67, 9.144, 5.907], [9.241, 6.939, 12.759], [3.066, 7.275, 9.406], [2.613, 5.385, 7.716], [6.224, 6.604, 11.088], [7.86, 4.992, 8.277], [8.038, 2.604, 7.457], [4.929, 5.69, 11.213], [3.978, 0.631, 5.875], [2.709, 4.539, 6.331], [9.115, 6.138, 10.24], [2.494, 7.231, 10.967], [3.137, 3.019, 6.628], [5.168, 0.045, 8.173], [8.206, 8.943, 8.5], [1.038, 10.002, 9.949], [0.126, 0.5, 6.258], [1.202, 4.577, 5.739], [2.591, 0.856, 8.045], [3.115, 2.958, 12.103], [9.595, 8.329, 7.921], [6.825, 8.054, 6.182], [6.946, 5.681, 16.833], [2.78, 1.459, 6.544], [3.855, 1.068, 10.324], [8.992, 4.563, 5.937], [10.035, 6.181, 11.635], [10.44, 6.802, 5.947], [5.594, 1.973, 12.533], [10.389, 5.257, 6.42], [1.271, 9.817, 11.585], [3.793, 6.082, 8.556], [10.44, 9.585, 12.394], [9.512, 3.566, 9.932], [6.838, 2.02, 11.48], [3.939, 5.173, 5.444], [8.042, 10.459, 7.934], [7.034, 8.044, 7.811], [0.086, 0.824, 7.87], [4.993, 6.322, 7.513], [9.786, 8.22, 6.306], [7.77, 4.099, 6.927], [8.123, 8.939, 10.097], [9.235, 4.966, 9.146], [5.238, 0.57, 9.705], [6.305, 4.276, 6.269], [5.329, 0.082, 6.55], [9.449, 3.313, 11.566], [7.97, 1.132, 6.822], [10.423, 5.112, 8.054], [1.006, 6.61, 11.099], [4.65, 0.008, 18.935], [9.956, 3.445, 18.978], [5.756, 7.015, 22.525], [9.873, 6.995, 18.965], [4.671, 3.503, 18.966], [7.105, 3.585, 18.412], [4.737, 8.829, 16.868], [9.482, 0.253, 15.0], [8.518, 1.763, 20.763], [1.798, 8.76, 22.152], [4.385, 0.012, 21.052], [1.835, 3.669, 17.845], [9.632, 3.514, 21.052], [5.7, 5.227, 18.469], [5.797, 5.258, 20.569], [7.41, 8.721, 16.696], [7.178, 7.115, 18.84], [4.608, 6.968, 18.879], [8.198, 7.01, 22.578], [2.946, 0.011, 22.576], [3.269, 5.262, 20.764], [9.922, 2.047, 16.847], [0.505, 7.013, 22.524], [4.473, 3.511, 14.461], [5.756, 3.511, 22.527], [0.548, 8.76, 20.566], [2.946, 3.511, 22.579], [1.798, 5.261, 22.151], [8.197, 0.011, 22.576], [7.05, 8.76, 22.153], [1.782, 6.766, 18.24], [1.798, 1.759, 22.152], [1.734, 3.111, 14.871], [0.546, 5.262, 20.565], [9.886, 0.114, 18.671], [0.81, 8.673, 18.361], [7.377, 1.641, 16.804], [3.269, 1.762, 20.763], [8.52, 8.76, 20.762], [8.518, 5.262, 20.762], [8.649, 10.497, 16.943], [7.151, 10.487, 18.576], [1.965, 1.317, 16.673], [1.915, 10.499, 18.826], [8.197, 3.513, 22.579], [5.796, 1.753, 20.57], [5.965, 4.957, 15.199], [0.546, 1.752, 20.568], [3.091, 3.17, 16.29], [4.479, 1.705, 16.891], [7.049, 1.759, 22.154], [8.521, 7.052, 17.405], [3.334, 10.422, 17.378], [0.575, 5.189, 18.456], [0.724, 1.756, 18.421], [8.424, 3.475, 16.904], [4.383, 3.512, 21.056], [5.979, 1.775, 18.362], [2.946, 7.011, 22.577], [5.797, 8.759, 20.569], [6.177, 6.625, 14.282], [9.635, 0.012, 21.05], [7.049, 5.261, 22.154], [3.269, 8.761, 20.762], [0.506, 3.513, 22.521], [4.384, 7.013, 21.053], [5.756, 0.012, 22.525], [0.505, 0.012, 22.524], [7.577, 3.827, 15.141], [6.061, 8.804, 18.436], [9.863, 8.615, 16.977], [9.635, 7.012, 21.05], [1.172, 3.49, 13.167], [3.563, 6.353, 11.804], [9.29, 0.518, 13.071], [6.811, 6.511, 9.313], [2.187, 8.845, 16.877], [4.402, 5.01, 16.665], [0.527, 1.575, 15.3], [2.417, 8.67, 11.65], [9.688, 8.487, 13.661], [6.045, 8.267, 15.406], [5.777, 9.846, 10.622], [3.421, 7.288, 17.321], [9.635, 5.274, 16.997], [7.248, 7.026, 12.732]]}, "structure_after_r2SCAN": {"cell_angstrom": [10.5, 10.5, 28.0], "elements": "O O O O Si O O Si O O O Si O O Si O O Si O O O O O O O O O O Si O Si O Si O O Si O Si O O O O Si O Si O O Si O O Si Si Si O O Si O O O O O Si Si O Si Si O Si Si Si O O O O O O O O O O O Hf Hf O Hf Hf O O O O O O O O O O O O O Hf O Hf O Hf O O O Hf O O O O Hf O O O O O Hf O Hf O Hf Hf Hf Hf Hf Hf Hf Hf O O O Hf Hf O O Hf O O O Hf O Hf Li O Mg Li O O Mg O Li Li O Mg O Mg", "tags": "10111101010011110011001101001001100010001001010101010111000000010100100111211111222121211122212122222212121112221111221211211111212212222222111211111111111111", "positions_angstrom": [[1.443, 2.056, 9.977], [8.316, 8.392, 5.599], [5.309, 4.481, 12.173], [2.064, 0.678, 12.148], [2.599, 1.761, 11.092], [10.247, 4.632, 12.111], [6.318, 6.711, 5.421], [4.546, 3.155, 12.735], [1.421, 1.264, 5.674], [6.219, 1.894, 9.834], [6.534, 1.057, 6.1], [5.37, 5.598, 6.112], [7.773, 0.709, 11.469], [4.543, 5.166, 9.684], [7.161, 9.665, 11.24], [10.041, 2.097, 12.404], [9.181, 1.003, 5.741], [1.27, 0.757, 8.972], [7.283, 9.052, 12.663], [7.789, 3.307, 11.655], [0.269, 9.429, 5.875], [5.67, 9.144, 5.907], [9.282, 6.977, 12.74], [3.083, 7.287, 9.388], [2.613, 5.385, 7.716], [6.294, 6.619, 10.972], [7.86, 4.992, 8.277], [8.038, 2.604, 7.457], [4.999, 5.732, 11.19], [3.978, 0.631, 5.875], [2.709, 4.539, 6.331], [9.187, 6.159, 10.211], [2.547, 7.259, 10.964], [3.137, 3.019, 6.628], [5.168, 0.045, 8.173], [8.206, 8.943, 8.5], [1.091, 10.0, 9.936], [0.126, 0.5, 6.258], [1.202, 4.577, 5.739], [2.591, 0.856, 8.045], [3.108, 3.055, 11.924], [9.595, 8.329, 7.921], [6.825, 8.054, 6.182], [6.757, 5.592, 16.387], [2.78, 1.459, 6.544], [3.801, 1.106, 10.257], [8.992, 4.563, 5.937], [10.069, 6.212, 11.631], [10.44, 6.802, 5.947], [5.567, 1.952, 12.35], [10.389, 5.257, 6.42], [1.344, 9.817, 11.572], [3.793, 6.082, 8.556], [10.542, 9.512, 12.363], [9.526, 3.563, 9.916], [6.842, 2.06, 11.345], [3.939, 5.173, 5.444], [8.042, 10.459, 7.934], [7.034, 8.044, 7.811], [0.086, 0.824, 7.87], [4.993, 6.322, 7.513], [9.786, 8.22, 6.306], [7.77, 4.099, 6.927], [8.087, 8.939, 10.083], [9.235, 4.966, 9.146], [5.194, 0.62, 9.675], [6.305, 4.276, 6.269], [5.329, 0.082, 6.55], [9.442, 3.308, 11.562], [7.97, 1.132, 6.822], [10.423, 5.112, 8.054], [1.076, 6.619, 11.144], [4.345, -0.054, 18.404], [9.612, 3.437, 18.434], [5.449, 6.983, 21.986], [9.601, 6.984, 18.432], [4.321, 3.492, 18.348], [6.792, 3.544, 17.915], [4.476, 8.802, 16.317], [9.426, 0.158, 14.713], [8.212, 1.732, 20.224], [1.492, 8.729, 21.613], [4.078, -0.02, 20.513], [1.581, 3.616, 17.539], [9.326, 3.482, 20.513], [5.436, 5.222, 17.969], [5.49, 5.226, 20.03], [7.174, 8.71, 16.218], [6.894, 7.08, 18.323], [4.328, 6.975, 18.356], [7.891, 6.978, 22.039], [2.639, -0.021, 22.037], [2.963, 5.23, 20.225], [9.72, 2.174, 16.291], [0.198, 6.982, 21.985], [4.374, 3.424, 14.277], [5.449, 3.479, 21.988], [0.241, 8.728, 20.028], [2.64, 3.479, 22.041], [1.491, 5.229, 21.613], [7.89, -0.021, 22.037], [6.744, 8.728, 21.614], [1.521, 6.72, 17.674], [1.492, 1.727, 21.613], [1.655, 3.391, 14.627], [0.24, 5.23, 20.026], [9.593, 0.085, 18.123], [0.565, 8.609, 17.82], [7.167, 1.623, 16.306], [2.962, 1.731, 20.224], [8.214, 8.729, 20.224], [8.211, 5.23, 20.223], [8.357, 10.468, 16.499], [6.854, 10.456, 18.085], [1.737, 1.359, 16.181], [1.615, 10.43, 18.261], [7.89, 3.481, 22.04], [5.49, 1.721, 20.031], [5.776, 5.015, 14.747], [0.239, 1.721, 20.029], [2.974, 3.226, 16.066], [4.268, 1.626, 16.401], [6.742, 1.728, 21.615], [8.262, 7.013, 16.897], [3.044, 10.383, 16.835], [0.298, 5.159, 17.948], [0.444, 1.756, 17.882], [8.168, 3.494, 16.432], [4.077, 3.481, 20.517], [5.729, 1.725, 17.857], [2.64, 6.979, 22.038], [5.49, 8.727, 20.03], [6.012, 6.715, 13.906], [9.328, -0.02, 20.512], [6.742, 5.229, 21.615], [2.962, 8.73, 20.223], [0.199, 3.481, 21.982], [4.077, 6.981, 20.514], [5.45, -0.019, 21.986], [0.198, -0.02, 21.985], [7.355, 3.855, 14.625], [5.756, 8.759, 17.92], [9.661, 8.491, 16.378], [9.328, 6.98, 20.511], [1.413, 3.992, 12.98], [3.629, 6.382, 11.782], [9.214, 0.325, 12.847], [6.685, 6.454, 9.158], [1.908, 8.797, 16.283], [4.149, 5.169, 16.189], [0.362, 1.82, 14.762], [2.537, 8.718, 11.605], [10.163, 8.849, 14.513], [5.791, 8.397, 14.89], [5.704, 9.88, 10.576], [3.185, 7.205, 16.739], [9.399, 5.275, 16.458], [7.365, 7.13, 12.625]]}, "run_times": ["melt and quench of 2 cells with the learned potential PET-MAD, 64 runs (158 atoms): 2,810 to 4,881 s each on 4 vCPUs (AMD EPYC, Intel Xeon).", "r²SCAN relaxation, 128 runs (158 atoms): 86 to 916 s each on 16 vCPUs (AMD EPYC, Intel Xeon).", "HSE06 single point, 4 runs (158 atoms): 367 to 1,049 s each on 16 vCPUs (AMD EPYC, Intel Xeon)."]}